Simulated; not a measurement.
{"formula": "ScP3O9", "space_group": "Cc", "property": "relaxed structure and formation energy", "method": {"name": "r²SCAN", "program": "dft", "known_error": "On oxides and halides in our tests, it missed measured formation enthalpies by 0.07 eV per atom and volumes by 1% on average. Its competing phases and elements may have used any of our builds. Put on one zero, their energies agreed within 0.13 meV per atom in nine of ten, but about one magnetic run in fifty ended in another state."}, "notes": ["A learned potential took the relaxation's first steps, and DFT finished it. No distortion of lower symmetry was looked for, except any that an order of spins or orbitals brings, so the crystal may be unstable against one.", "The hull is built from a list of measured and predicted phases of these elements, in the same method. Most of those were relaxed by a learned potential and then loosely by DFT, which in a few left the potential's cell as it was.", "In our tests the cohesive energies of 22 transition metals missed by 0.4 eV per atom on average, and a compound carries its elements' errors in proportion.", "A label such as P1 counts that element's sites, in the structure's order.", "The formation energy is relative to hcp Sc (ferromagnetic in r²SCAN, unlike the real metal; the moments lower that metal by about 40 meV per Sc atom), black P (measured enthalpies usually start from red P or else from white P, which lies higher) and O₂ molecules.", "The gap in r²SCAN is typically 20 to 30% too narrow, by our tests."], "values": {"formation_energy_eV_per_atom": -2.678, "energy_above_hull_meV_per_atom": 8, "cohesive_energy_eV_per_atom": 5.74, "band_gap_eV": 5.82, "gap_is_direct": false, "least_direct_gap_eV": 5.88, "density_g_per_cm3": 2.7, "volume_Å3_per_atom": 13.33, "magnetic_order": "none", "dimensions_of_bonding": 3, "is_polar": true, "nearest_neighbours_Å": {"P–O": 1.48, "Sc–O": 2.07}, "neighbours": {"Sc": "6 O at 2.07 to 2.11 Å [ScO₆ octahedron, angles 83 to 101°]", "P1, P2 and P3": "4 O at 1.48 to 1.60 Å", "O1, O2, O3, O7, O8 and O9": "1 P at 1.48 to 1.49 Å and 1 Sc at 2.07 to 2.11 Å (P–O–Sc 141 to 150°)", "O4, O5 and O6": "2 P at 1.58 to 1.60 Å (140 to 148° apart)"}, "lowest_mixture_of_other_formulas": [{"formula": "P2O5", "space_group": "Pnma", "share_of_atoms": 0.538, "formation_energy_eV_per_atom": -2.118, "structure_is_from": "the Materials Project"}, {"formula": "ScPO4", "space_group": "I4_1/amd", "share_of_atoms": 0.462, "formation_energy_eV_per_atom": -3.164, "structure_is_from": "the Materials Project"}], "energy_above_that_mixture_meV_per_atom": -78}, "measured": ["Measured on Sc(PO3)3 (I-43d): density 2.53 g/cm³ (calculated from X-ray cell).", "Measured on Sc(PO3)3 (I-43d): density 2.48 g/cm³.", "Measured on ScP3O9 (I-43d): volume 14.24 Å³/atom (diffraction)."], "structure": {"cell": {"a": 13.619, "b": 6.569, "c": 9.718, "beta": 127.13}, "sites": [["Sc", "4a", 0, 0.2358, 0], ["P", "4a", 0.1439, 0.1044, 0.829], ["P", "4a", 0.2417, 0.4329, 0.7285], ["P", "4a", 0.3543, 0.0851, 0.6691], ["O", "4a", 0.0397, 0.1228, 0.8393], ["O", "4a", 0.1285, 0.0444, 0.2018], ["O", "4a", 0.1536, 0.4182, 0.0952], ["O", "4a", 0.1709, 0.323, 0.7908], ["O", "4a", 0.2599, 0.2615, 0.6295], ["O", "4a", 0.2692, 0.067, 0.0145], ["O", "4a", 0.3621, 0.4905, 0.3824], ["O", "4a", 0.3974, 0.0217, 0.3318], ["O", "4a", 0.4488, 0.1678, 0.653]], "relaxed_in": "r²SCAN", "before_relaxation": {"source": "a calculated one from the Materials Cloud three-dimensional crystals database, as copied in the data set Massive Atomic Diversity", "space_group": "Cc", "cell": {"a": 13.67, "b": 6.587, "c": 9.765, "beta": 127.02}, "sites": [["Sc", "4a", 0, 0.236, 0], ["P", "4a", 0.1436, 0.1039, 0.8292], ["P", "4a", 0.2417, 0.4345, 0.7295], ["P", "4a", 0.3549, 0.086, 0.6693], ["O", "4a", 0.0399, 0.1225, 0.8415], ["O", "4a", 0.1266, 0.0436, 0.1994], ["O", "4a", 0.1521, 0.4176, 0.0951], ["O", "4a", 0.1715, 0.3245, 0.7935], ["O", "4a", 0.2602, 0.2624, 0.6306], ["O", "4a", 0.2696, 0.0651, 0.0136], ["O", "4a", 0.3621, 0.4862, 0.3824], ["O", "4a", 0.3985, 0.0235, 0.3317], ["O", "4a", 0.4492, 0.1701, 0.6522]]}}, "notes_on_the_results": {"notes": ["Through its 6 O, Sc shares corners with 6 P. Through its 4 O, each P shares corners with 2 Sc and 2 P (P–O–P 140 to 148°).", "The crystal lies 8 meV per atom above another structure of this formula, one from the Materials Project in space group I-43d. That structure has a formation energy of −2.686 eV per atom and 14.4 Å³ per atom, and is listed with 104 atoms in its primitive cell. On its own mesh of k-points, that structure's gap is 6.0 eV in r²SCAN. The Materials Project or the COD lists a sample in that space group.", "The relaxed crystal is itself among the listed phases.", "No moments survive from a start with parallel spins.", "The band gap is indirect, from a point near k = (0.56, 0, −0.67) to Γ. The least direct gap lies at Γ. Here k is in the reciprocal axes of the conventional cell."]}, "run_times": {"relaxation_and_ground_state": ["The learned potential PET-MAD, first guess at the structure, which DFT may not use (26 atoms): 15 s on 4 vCPUs (AMD EPYC).", "r²SCAN single point, 2 runs (26 atoms): 10 s (36 k-points, spin-polarised) and 11 s (120 k-points) on 16 vCPUs (AMD EPYC).", "r²SCAN relaxation (26 atoms, 36 k-points, 5 steps): 9 s on 16 vCPUs (AMD EPYC).", "r²SCAN single point with band energies, 2 runs (26 atoms, 36 k-points): 12 s (bands at 24 k-points) and 23 s (bands at 84 k-points) on 16 vCPUs (AMD EPYC).", "Together these used 18 vCPU-minutes."]}}